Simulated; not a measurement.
{"formula": "Ba2HgBi2", "space_group": "Cmc2_1", "property": "electric field gradients and quadrupole couplings", "method": {"name": "r²SCAN+rVV10", "program": "dft", "known_error": "These runs use's own PAW data, which differ from the ground state's."}, "notes": ["Spin–orbit coupling is left out, which can move the gradients at and beside Hg and Bi. In our tests it moved some heavy elements' by next to nothing, and Bi's in Bi₂Se₃ by over half.", "We haven't compared a gradient at Hg with measurement, so the known error doesn't cover it."], "caution": "Some of these results are doubtful; see the notes after them.", "values": {"sites": {"Ba1": {"Vzz_1e21_V_per_m2": 1.99, "asymmetry": 0.88, "isotope": "137Ba", "quadrupole_coupling_size_MHz": 11.4, "highest_NQR_line_MHz": 6.37}, "Ba2": {"Vzz_1e21_V_per_m2": 4.37, "asymmetry": 0.19, "isotope": "137Ba", "quadrupole_coupling_size_MHz": 24.9, "highest_NQR_line_MHz": 12.5}, "Hg": {"Vzz_1e21_V_per_m2": -7.13, "asymmetry": 0.93, "isotope": "201Hg", "quadrupole_coupling_size_MHz": 66.8, "highest_NQR_line_MHz": 37.9}, "Bi1": {"Vzz_1e21_V_per_m2": -57.6, "asymmetry": 0.6, "Vzz_axis": "at 86° to its shortest bond (to Hg)", "isotope": "209Bi", "quadrupole_coupling_size_MHz": 588, "highest_NQR_line_MHz": 95.1}, "Bi2": {"Vzz_1e21_V_per_m2": -58.7, "asymmetry": 0.79, "Vzz_axis": "along a", "isotope": "209Bi", "quadrupole_coupling_size_MHz": 599, "highest_NQR_line_MHz": 94.7}}}, "structure": {"cell": {"a": 5.027, "b": 18.571, "c": 8.366}, "sites": [["Ba", "4a", 0, 0.0246, 0], ["Ba", "4a", 0, 0.208, 0.3311], ["Hg", "4a", 0, 0.4109, 0.1597], ["Bi", "4a", 0, 0.1691, 0.7435], ["Bi", "4a", 0, 0.4299, 0.7858]], "relaxed_in": "r²SCAN+rVV10", "starting_structure": "a calculated one from the Open Quantum Materials Database"}, "ground_state": {"method": "r²SCAN+rVV10", "program": "dft", "energy_above_hull_meV_per_atom": 23, "magnetic_order": "none"}, "notes_on_the_results": {"notes": ["The gradients are for atoms at rest. Vzz is the tensor's principal value of largest size. A coupling is the size of eQVzz/h, for the isotope's tabulated quadrupole moment Q (Stone, IAEA, INDC(NDS)-0833, 2021, and for Bi arXiv:2503.19488). A site's number counts its element's sites in the structure's order.", "By Löwdin's projections in the DFT code, Bi1's p orbital along the axis of Vzz holds 1.44 electrons, and the two across it 1.28 each on average; Bi2's p orbital along the axis of Vzz holds 1.38 electrons, and the two across it 1.26 each on average. These counts move charge from anions to cations, so they compare only between sites with like neighbours, and to about 0.03 electron. In our tests an imbalance of under 0.2 electron followed the gradient poorly.", "At Ba1, Ba2 and Hg, a coarser mesh of k-points may change the gradient by up to a quarter, or by 0.04 × 10²¹ V/m² where it is small.", "Where the asymmetry is near 1, Vzz's sign and axis say little.", "The remaining notes are on the crystal's structure and ground state.", "The crystal lies 23 meV per atom above another structure of this formula, one from Alexandria in space group Pbcm.", "The ground state's bands, in r²SCAN+rVV10, touch or overlap only slightly, and that functional can close a real gap."]}, "run_times": {"this_property": ["r²SCAN+rVV10 single point with electric field gradients (10 atoms, 1,080 k-points): 2.9 min on 4 vCPUs (Intel Xeon).", "r²SCAN+rVV10 single point with electric field gradients on a coarser k-mesh as a check (10 atoms, 480 k-points): 98 s on 4 vCPUs (Intel Xeon).", "r²SCAN+rVV10 single point (10 atoms, 240 k-points): 47 s on 16 vCPUs (Intel Xeon).", "Together these used 31 vCPU-minutes."]}}